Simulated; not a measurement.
{"series": "The ions of ScClₙ, in the gas", "what_changes": "the number of Cl ligands, n", "about": "These values are gathered from the members' own records, and the series may have further members that aren't given here. A pair of members is compared in the methods that have both. The methods disagree on it if two put it in opposite orders, each by more than any stated margin, and it's otherwise too close to tell if one is within that margin. Signs are counted likewise. A percentage is null where the mean size is within the margin. Agreement between methods doesn't show that they're right.", "quantities": [{"quantity": "the vertical ionisation energy, in eV", "methods_and_checks": ["Single points in PySCF, in a triple-zeta basis with diffuse functions (quadruple zeta for CCSD(T)), on ωB97X-D3(BJ) structures, with a shared spin–orbit shift and, unless the value is vertical, zero-point energy. A member may never have been made. The check that follows covers only the members that are marked as within it. On 24 measured vertical ionisation energies of transition metals' compounds (d⁰ and d¹⁰ halides and oxides, metallocenes and two carbonyls), ωB97M-V is off by a mean of 0.22 eV (2.3%), which passes the limit of 5% that was set beforehand, as do its trends."], "members": [{"member": "ScCl", "note": "The methods disagree on the spin of ScCl: the triplet is lower in PBE0-D3(BJ) and r²SCAN-D4, by up to 0.09 eV. The relaxed ScCl is taken as the singlet in every method. The lowest state of ScCl⁺ at the neutral's structure differs from the neutral's by more than one electron's orbital, so a spectrum's first strong band may be another's. Its own record has more doubts.", "ωB97M-V": 6.47, "PBE0-D3(BJ)": 6.43, "r²SCAN-D4": 6.49, "B2GP-PLYP-D3(BJ)": 6.51, "CCSD(T)": 6.68}, {"member": "ScCl2", "ωB97M-V": 7.77, "PBE0-D3(BJ)": 7.65, "r²SCAN-D4": 7.58, "B2GP-PLYP-D3(BJ)": 7.58, "CCSD(T)": 7.52}, {"member": "ScCl3", "ωB97M-V": 11.67, "PBE0-D3(BJ)": 11.17, "r²SCAN-D4": 10.9, "B2GP-PLYP-D3(BJ)": 11.5, "CCSD(T)": 11.76}], "agreement": {"margin": 0.05, "all methods": {"on_each_member's_sign": {"agree": 3, "disagree": 0}, "on_each_pair's_order": {"agree": 3, "disagree": 0}}, "PBE0-D3(BJ) against ωB97M-V": {"on_each_member's_sign": {"agree": 3, "disagree": 0}, "on_each_pair's_order": {"agree": 3, "disagree": 0}, "mean_difference": -0.22, "mean_absolute_difference_as_percent_of_the_mean_size": 2.5, "mean_absolute_difference_in_changes_between_members_as_percent_of_their_mean_size": 8.8}, "r²SCAN-D4 against ωB97M-V": {"on_each_member's_sign": {"agree": 3, "disagree": 0}, "on_each_pair's_order": {"agree": 3, "disagree": 0}, "mean_difference": -0.313, "mean_absolute_difference_as_percent_of_the_mean_size": 3.8, "mean_absolute_difference_in_changes_between_members_as_percent_of_their_mean_size": 15.2}, "B2GP-PLYP-D3(BJ) against ωB97M-V": {"on_each_member's_sign": {"agree": 3, "disagree": 0}, "on_each_pair's_order": {"agree": 3, "disagree": 0}, "mean_difference": -0.107, "mean_absolute_difference_as_percent_of_the_mean_size": 1.5, "mean_absolute_difference_in_changes_between_members_as_percent_of_their_mean_size": 4.4}, "CCSD(T) against ωB97M-V": {"on_each_member's_sign": {"agree": 3, "disagree": 0}, "on_each_pair's_order": {"agree": 3, "disagree": 0}, "mean_difference": 0.0167, "mean_absolute_difference_as_percent_of_the_mean_size": 2.1, "mean_absolute_difference_in_changes_between_members_as_percent_of_their_mean_size": 8.8}}}, {"quantity": "the adiabatic ionisation energy, in eV", "methods_and_checks": ["Single points in PySCF, in a triple-zeta basis with diffuse functions (quadruple zeta for CCSD(T)), on ωB97X-D3(BJ) structures, with a shared spin–orbit shift and, unless the value is vertical, zero-point energy. A member may never have been made. Each ion has the lowest form that any start reached. Other isomers weren't searched for, and may lie lower. The check that follows covers only the members that are marked as within it. On 23 measured adiabatic ionisation energies of transition metals' compounds (small oxides, carbonyls, Cp compounds and three monofluorides), ωB97M-V is off by a mean of 0.22 eV (2.9%), which passes the limit of 5% that was set beforehand, as do its trends."], "members": [{"member": "ScCl", "note": "The methods disagree on the spin of ScCl: the triplet is lower in PBE0-D3(BJ) and r²SCAN-D4, by up to 0.09 eV. The relaxed ScCl is taken as the singlet in every method. In ωB97M-V, ScCl is a mixture of spins (⟨S²⟩ is 0.41, against 0.00 for a pure singlet), and no energy is corrected for that.", "ωB97M-V": 6.47, "PBE0-D3(BJ)": 6.42, "r²SCAN-D4": 6.5, "B2GP-PLYP-D3(BJ)": 6.51, "CCSD(T)": 6.68}, {"member": "ScCl2", "ωB97M-V": 7.17, "PBE0-D3(BJ)": 7.01, "r²SCAN-D4": 6.94, "B2GP-PLYP-D3(BJ)": 7.01, "CCSD(T)": 6.92}, {"member": "ScCl3", "ωB97M-V": 10.93, "PBE0-D3(BJ)": 10.73, "r²SCAN-D4": 10.65, "B2GP-PLYP-D3(BJ)": 10.95, "CCSD(T)": 11.06}], "agreement": {"margin": 0.05, "all methods": {"on_each_member's_sign": {"agree": 3, "disagree": 0}, "on_each_pair's_order": {"agree": 3, "disagree": 0}}, "PBE0-D3(BJ) against ωB97M-V": {"on_each_member's_sign": {"agree": 3, "disagree": 0}, "on_each_pair's_order": {"agree": 3, "disagree": 0}, "mean_difference": -0.137, "mean_absolute_difference_as_percent_of_the_mean_size": 1.7, "mean_absolute_difference_in_changes_between_members_as_percent_of_their_mean_size": 3.4}, "r²SCAN-D4 against ωB97M-V": {"on_each_member's_sign": {"agree": 3, "disagree": 0}, "on_each_pair's_order": {"agree": 3, "disagree": 0}, "mean_difference": -0.16, "mean_absolute_difference_as_percent_of_the_mean_size": 2.2, "mean_absolute_difference_in_changes_between_members_as_percent_of_their_mean_size": 7.0}, "B2GP-PLYP-D3(BJ) against ωB97M-V": {"on_each_member's_sign": {"agree": 3, "disagree": 0}, "on_each_pair's_order": {"agree": 3, "disagree": 0}, "mean_difference": -0.0333, "mean_absolute_difference_as_percent_of_the_mean_size": 0.9, "mean_absolute_difference_in_changes_between_members_as_percent_of_their_mean_size": 4.5}, "CCSD(T) against ωB97M-V": {"on_each_member's_sign": {"agree": 3, "disagree": 0}, "on_each_pair's_order": {"agree": 3, "disagree": 0}, "mean_difference": 0.03, "mean_absolute_difference_as_percent_of_the_mean_size": 2.4, "mean_absolute_difference_in_changes_between_members_as_percent_of_their_mean_size": 10.3}}}, {"quantity": "the adiabatic electron affinity, in eV", "methods_and_checks": ["Single points in PySCF, in a triple-zeta basis with diffuse functions (quadruple zeta for CCSD(T)), on ωB97X-D3(BJ) structures, with a shared spin–orbit shift and, unless the value is vertical, zero-point energy. A member may never have been made. Each ion has the lowest form that any start reached. Other isomers weren't searched for, and may lie lower. The check that follows covers only the members that are marked as within it. On 36 measured adiabatic electron affinities of transition metals' compounds (mostly oxides and carbonyls, with only two halides), ωB97M-V is off by a mean of 0.20 eV (9.8%), which passes the limit of 12% that was set beforehand, as do its trends."], "members": [{"member": "ScCl", "note": "The methods disagree on the spin of ScCl: the triplet is lower in PBE0-D3(BJ) and r²SCAN-D4, by up to 0.09 eV. The relaxed ScCl is taken as the singlet in every method. In ωB97M-V, ScCl is a mixture of spins (⟨S²⟩ is 0.41, against 0.00 for a pure singlet), and no energy is corrected for that.", "ωB97M-V": 1.1, "PBE0-D3(BJ)": 1.14, "r²SCAN-D4": 1.02, "B2GP-PLYP-D3(BJ)": 1.12, "CCSD(T)": 1.16}, {"member": "ScCl2", "note": "In the reference determinant of CCSD(T), ScCl2⁻ is a mixture of spins (⟨S²⟩ is 0.34, against 0.00 for a pure singlet), which makes CCSD(T) less sure.", "ωB97M-V": 1.57, "PBE0-D3(BJ)": 1.5, "r²SCAN-D4": 1.44, "B2GP-PLYP-D3(BJ)": 1.63, "CCSD(T)": 1.76}, {"member": "ScCl3", "ωB97M-V": 1.92, "PBE0-D3(BJ)": 1.86, "r²SCAN-D4": 1.83, "B2GP-PLYP-D3(BJ)": 1.79, "CCSD(T)": 1.75}], "agreement": {"margin": 0.05, "all methods": {"on_each_member's_sign": {"agree": 3, "disagree": 0}, "on_each_pair's_order": {"agree": 2, "disagree": 0, "too_close_to_tell": 1}}, "PBE0-D3(BJ) against ωB97M-V": {"on_each_member's_sign": {"agree": 3, "disagree": 0}, "on_each_pair's_order": {"agree": 3, "disagree": 0}, "mean_difference": -0.03, "mean_absolute_difference_as_percent_of_the_mean_size": 3.7, "mean_absolute_difference_in_changes_between_members_as_percent_of_their_mean_size": 13.4}, "r²SCAN-D4 against ωB97M-V": {"on_each_member's_sign": {"agree": 3, "disagree": 0}, "on_each_pair's_order": {"agree": 3, "disagree": 0}, "mean_difference": -0.1, "mean_absolute_difference_as_percent_of_the_mean_size": 6.5, "mean_absolute_difference_in_changes_between_members_as_percent_of_their_mean_size": 6.1}, "B2GP-PLYP-D3(BJ) against ωB97M-V": {"on_each_member's_sign": {"agree": 3, "disagree": 0}, "on_each_pair's_order": {"agree": 3, "disagree": 0}, "mean_difference": -0.0167, "mean_absolute_difference_as_percent_of_the_mean_size": 4.6, "mean_absolute_difference_in_changes_between_members_as_percent_of_their_mean_size": 23.2}, "CCSD(T) against ωB97M-V": {"on_each_member's_sign": {"agree": 3, "disagree": 0}, "on_each_pair's_order": {"agree": 2, "disagree": 0, "too_close_to_tell": 1}, "mean_difference": 0.0267, "mean_absolute_difference_as_percent_of_the_mean_size": 9.2, "mean_absolute_difference_in_changes_between_members_as_percent_of_their_mean_size": 43.9}}}, {"quantity": "the peak of the total cross section for ionisation by electrons, in Å²", "methods_and_checks": ["The binary-encounter-Bethe (BEB) model, on PySCF's Hartree–Fock orbitals with its threshold moved to DFT's ionisation energy, or on G₀W₀'s levels from ωB97X-D3(BJ). Both have core potentials beyond Ne. On 1 measured peak cross section of a transition metal's compound, BEB on Hartree–Fock's levels is off by 0.30 Å² (2.0%), but that is too few to judge."], "members": [{"member": "ScCl", "note": "The methods disagree on the spin of ScCl: the triplet is lower in PBE0-D3(BJ) and r²SCAN-D4, by up to 0.09 eV. The relaxed ScCl is taken as the singlet in every method. In ωB97M-V, ScCl is a mixture of spins (⟨S²⟩ is 0.41, against 0.00 for a pure singlet), and no energy is corrected for that.", "BEB on Hartree–Fock's levels": 8.5, "BEB on G₀W₀'s levels": 8.8}, {"member": "ScCl2", "BEB on Hartree–Fock's levels": 10.3, "BEB on G₀W₀'s levels": 11.3}, {"member": "ScCl3", "BEB on Hartree–Fock's levels": 12.2, "BEB on G₀W₀'s levels": 13.6}], "agreement": {"BEB on G₀W₀'s levels against BEB on Hartree–Fock's levels": {"on_each_member's_sign": {"agree": 3, "disagree": 0}, "on_each_pair's_order": {"agree": 3, "disagree": 0}, "mean_difference": 0.9, "mean_absolute_difference_as_percent_of_the_mean_size": 8.7, "mean_absolute_difference_in_changes_between_members_as_percent_of_their_mean_size": 29.7}}}, {"quantity": "the mean static electronic polarisability, in Å³", "methods_and_checks": ["ωB97M-V without its VV10 term, in PySCF, with all electrons in x2c-TZVPPall and diffuse functions. The polarisability is the electronic part alone, from the dipole in small static fields. The check that follows covers only the members that are marked as within it. On 16 measured polarisabilities (of hydrides, halides, three metallocenes and OsO4), ωB97M-V is off by a mean of 0.31 Å³ (3.6%), which passes the limit of 6% that was set beforehand, as do its trends."], "members": [{"member": "ScCl", "note": "The methods disagree on the spin of ScCl: the triplet is lower in PBE0-D3(BJ) and r²SCAN-D4, by up to 0.09 eV. The relaxed ScCl is taken as the singlet in every method. In ωB97M-V, ScCl is a mixture of spins (⟨S²⟩ is 0.41, against 0.00 for a pure singlet), and no energy is corrected for that.", "ωB97M-V": 15.6}, {"member": "ScCl2", "note": "It has no value, since the dipole didn't change linearly with the field."}, {"member": "ScCl3", "ωB97M-V": 11.2}]}]}